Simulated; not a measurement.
{"formula": "BiMgO3", "space_group": "R3", "property": "Seebeck coefficient against doping and temperature", "of": {"carriers": "holes"}, "method": {"name": "Boltzmann equation at a constant relaxation time, on r²SCAN's bands with spin–orbit coupling", "program": "The DFT code and BoltzTraP2 26.3.1", "known_error": "In our only tests with gaps over 1 eV in r²SCAN, on three oxides and TiCoSb, whose gaps reach 2.2 eV, it fell short of all 14 measured coefficients, typically by a third."}, "notes": ["BoltzTraP2 interpolated the bands from 196 k-points that symmetry leaves distinct, and misses further points near the edges by about 1 meV.", "Each mass is that of one parabolic band with as many holes and the same conductivity or Seebeck coefficient. Those are of the holes alone, and count the undoped crystal's own among them.", "The values without an axis are for grains of all orientations side by side.", "While one sign of carrier conducts, the coefficient depends on how the relaxation time changes with energy, and not on its length. The second set of values has scattering in proportion to the density of states, which in doped crystals missed measurements by more, nearly always falling short, and sometimes had the wrong sign.", "Doping only moves the Fermi level in the static crystal's bands, which is crude at 10²¹ per cm³. Phonon drag and polarons are left out, and whether the crystal can be so doped or so heated isn't calculated.", "The remaining notes are on the crystal's structure and ground state.", "The gap in r²SCAN is typically 20 to 30% too narrow, by our tests."], "caution": "Some of these results are doubtful; see the notes after them.", "structure": {"cell": {"a": 5.542, "c": 14.216}, "sites": [["Bi", "3a", 0, 0, 0], ["Bi", "3a", 0, 0, 0.2738], ["Mg", "3a", 0, 0, 0.4829], ["Mg", "3a", 0, 0, 0.7745], ["O", "9b", 0.017, 0.313, 0.8731], ["O", "9b", 0.0289, 0.6151, 0.0435]], "relaxed_in": "r²SCAN", "starting_structure": "a calculated one from the Alexandria database"}, "values": {"net_doping_per_cm3": [1e+18, 1e+19, 1e+20, 1e+21], "seebeck_coefficient_microvolt_per_K": {"300 K": [697, 499, 301, 108], "600 K": [757, 558, 360, 164], "900 K": [644, 588, 392, 193]}, "seebeck_coefficient_with_scattering_by_density_of_states_microvolt_per_K": {"300 K": [687, 489, 290, 91], "600 K": [736, 537, 339, 139], "900 K": [343, 580, 388, 196]}, "seebeck_coefficient_by_axis_microvolt_per_K": {"a": {"300 K": [713, 515, 317, 124], "600 K": [774, 576, 378, 180], "900 K": [665, 603, 406, 206]}, "c": {"300 K": [686, 488, 289, 94], "600 K": [740, 542, 344, 146], "900 K": [620, 572, 376, 177]}}, "conductivity_over_relaxation_time_1e18_per_ohm_m_s": {"300 K": [0.0095, 0.095, 0.95, 9.3], "600 K": [0.0086, 0.086, 0.86, 8.1], "900 K": [0.0081, 0.071, 0.71, 6.6]}, "conductivity_over_relaxation_time_by_axis_1e18_per_ohm_m_s": {"a": {"300 K": [0.006, 0.06, 0.61, 6.6], "600 K": [0.0062, 0.062, 0.62, 6.2], "900 K": [0.0063, 0.056, 0.55, 5.3]}, "c": {"300 K": [0.017, 0.17, 1.6, 15], "600 K": [0.013, 0.13, 1.3, 12], "900 K": [0.012, 0.1, 1.0, 9.0]}}, "undoped_seebeck_coefficient_microvolt_per_K": {"900 K": -267}, "undoped_seebeck_coefficient_with_scattering_by_density_of_states_microvolt_per_K": {"900 K": -584}, "undoped_seebeck_coefficient_by_axis_microvolt_per_K": {"a": {"900 K": -233}, "c": {"900 K": -300}}, "undoped_conductivity_over_relaxation_time_1e18_per_ohm_m_s": {"900 K": 0.0047}, "undoped_conductivity_over_relaxation_time_by_axis_1e18_per_ohm_m_s": {"a": {"900 K": 0.0035}, "c": {"900 K": 0.0071}}, "undoped_carriers_of_each_sign_per_cm3": {"900 K": 2.1e+17}, "fermi_level_below_the_valence_band_top_eV": {"300 K": [-0.16, -0.1, -0.03, 0.05], "600 K": [-0.35, -0.24, -0.11, 0.03], "900 K": [-0.57, -0.39, -0.21, -0.02]}, "conductivity_mass_in_electron_masses": {"300 K": [3.0, 3.0, 3.0, 3.0], "600 K": [3.3, 3.3, 3.3, 3.5], "900 K": [4.0, 4.0, 4.0, 4.3]}, "seebeck_mass_in_electron_masses": {"300 K": [4.9, 4.8, 4.8, 4.0], "600 K": [3.8, 3.8, 3.8, 3.5], "900 K": [3.3, 3.3, 3.2, 3.0]}, "highest_power_factor_over_relaxation_time_1e10_W_per_m_K2_s": {"300 K": 13, "600 K": 22, "900 K": 24}, "doping_at_that_power_factor_per_cm3": {"300 K": 5e+20, "600 K": 8e+20, "900 K": 1e+21}, "seebeck_coefficient_at_that_power_factor_microvolt_per_K": {"300 K": 170, "600 K": 180, "900 K": 193}, "gap_of_these_bands_eV": 1.25}, "ground_state": {"method": "r²SCAN", "program": "dft", "energy_above_hull_meV_per_atom": 76, "magnetic_order": "none"}, "notes_on_the_results": {"notes": ["The undoped crystal's own electrons and holes change the coefficient by 10 μV/K or more up to 10¹⁸ per cm³ at 900 K, and the second set's often at heavier doping and lower temperature too. Those values hang on the gap, and on giving electrons and holes the same relaxation time. r²SCAN usually makes a gap too narrow. HSE06 gives these bands a gap of 1.97 eV.", "The bands have a gap of 1.25 eV, against a gap of 1.25 eV without spin–orbit coupling.", "Within 0.3 eV of their top, the valence bands have maxima at a point near k = (0.19, −0.13, 1.5) (one valley). Here k is in the reciprocal axes of the conventional cell. Valleys with a barrier of under 15 meV between them count as one.", "The undoped values hang on the gap, and the coefficient above all on the assumption that electrons and holes have the same relaxation time. At 300 and 600 K the gap is too wide for the sums to give them.", "The highest power factor is sought among the dopings of 10¹⁷ to 10²¹ per cm³ that give the coefficient the carriers' own sign, and leave the Fermi level within 0.5 eV of the gap. At 900 K it is still rising at one of those limits."]}, "run_times": {"this_property": ["r²SCAN+SOC single point with band energies, 2 runs (10 atoms, 4×4×4 k-mesh): 13 s (bands at 60 k-points) and 26 s (bands at 176 k-points) on 16 vCPUs (AMD EPYC).", "BoltzTraP2, band interpolation and Boltzmann transport (10 atoms, 4 bands, 196 irreducible k-points): 5 s on 4 vCPUs (AMD EPYC).", "BoltzTraP2, band interpolation and search for valleys (10 atoms, 4 bands, 196 irreducible k-points): 3 s on 4 vCPUs (AMD EPYC).", "Together these used 11 vCPU-minutes."]}}